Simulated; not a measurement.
{"material": "amorphous SiO₂/largely crystalline HfO₂ with an oxide layer of 75% Nb and 25% Sn", "family": "dipole layers between amorphous silica and largely crystalline hafnia", "design": {"dopant": "Nb", "codopant": "Sn", "share": 25}, "added_cations_1e14_per_cm2": {"Nb": 5.44, "Sn": 1.81}, "method": "Learned potentials made this structure. NEP89 quenched the two films, and PET-MAD relaxed them, and then, with every mass set to 25 u, melted the middle of the stack at 5000 K, held it at 3200 K for 4.5 ps, cooled it to 1400 K in 9 ps and then to 100 K, and relaxed it. r²SCAN at 500 eV (PAW, Γ point, dipole correction) then relaxed it for up to 12 steps, towards 0.12 eV/Å. Atoms tagged 0 stayed where the potentials put them, and those tagged 2 moved as one body. The undoped stacks' and crystalline oxides' values were calculated beforehand in the DFT code, with the same PAW files. A threshold shift is the vacuum step of a blank, which is the same stack with a layer of HfO₂, less this stack's.", "check_against_measurements": "This method missed its check: for six elements, differences between mean shifts were 0.32 V off, where 0.25 was allowed and predicting no change gives 0.44. That supports a large change's direction, and not its size. The other quantities are unchecked. No measured shift was compared for Nb. No measured shift was compared for Sn.", "limits": "There is no silicon channel, gate metal or fixed charge, and the layer was put at the interface by hand. The potentials have no explicit long-range electrostatics. PET-MAD's energies favour large dipoles more than r²SCAN's do, so it probably exaggerates differences between layers. The slab's free faces can set its gap. The melt's height is fixed by an assumed volume for each oxide, which the added thickness mostly repeats.", "note": "This is one small glass. Its step scatters from glass to glass by 0.6 to 1.2 V, depending on the layer, so only the mean of many is a prediction. A state's shares are as the DFT code divides it among the atoms, and another division would give other shares.", "zero_of_the_shifts": "The blank only adds HfO₂ to HfO₂, which should shift nothing, yet its vacuum step lies 0.26 ± 0.05 V from that of the stack with no layer, for an unknown cause. So the zero of these shifts is unsure by about that much, and those from the blank were mostly more negative than the measured ones. This layer's mean shift is negative from the blank and positive from the stack with no layer, so the calculation doesn't show which way it moves a threshold.", "threshold_shift_of_all_cells_V": {"mean": -0.261, "standard_error": 0.077, "cells": 123, "mean_from_the_stack_with_no_layer": 0.012}, "r2SCAN": {"vacuum_step_hafnia_less_silica_eV": -0.189, "slab_gap_eV": 2.657, "highest_filled_state_shares": {"O": 0.95, "Si": 0.0, "Hf": 0.03, "Sn": 0.0, "Nb": 0.01}, "lowest_empty_state_shares": {"O": 0.33, "Si": 0.04, "Hf": 0.0, "Sn": 0.0, "Nb": 0.63}, "threshold_shift_V": -1.666, "largest_force_left_eV_per_angstrom": 0.29, "dopants": {"Nb": {"effective_coordination_number": 4.53, "oxygen_bond_angstrom": 1.906, "share_of_its_oxygens_on_Si": 0.46, "share_of_its_oxygens_on_Hf": 0.42}, "Sn": {"effective_coordination_number": 4.47, "oxygen_bond_angstrom": 1.981, "share_of_its_oxygens_on_Si": 0.5, "share_of_its_oxygens_on_Hf": 0.5}}, "Si_O_Si_bridges": 40, "oxygens_on_one_Si": 16, "O_O_bonds": 0}, "structure_from_the_learned_potentials": {"cell_angstrom": [10.5, 10.5, 30.0], "elements": "O O O O O O O O O O Si O O Si O Si O Si Si Si O O Si O Si Si O O O O O O O O O Si Si Si Si O O O O Si Si Si Si O O O O O O Si O Si Si Si O Si Si O O O Si O O O O O O O Hf O O Hf O O O Hf Hf O Hf O Hf Hf Hf Hf O Hf O O Hf O O O Hf Hf Hf O O O O O O O O O O O O Hf Hf O Hf Hf O O O Hf O O Hf O O O O O Hf O O O O O O Hf O O Hf O O O O Hf O O Sn Nb Nb Nb O O O O O O O O O Nb O O O Nb Nb O O O Sn O O", "tags": "000000101001100110010111001110000001011111110011010100101011101010111111111211222211112211212122112222211112221211221211111121212122122122112222111111111111111111111111111", "positions_angstrom": [[5.554, 1.892, 6.437], [6.562, 4.452, 5.928], [10.26, 9.547, 7.874], [0.335, 1.472, 8.993], [4.855, 10.169, 7.801], [3.696, 0.195, 5.46], [8.195, 5.409, 11.97], [0.95, 10.071, 5.547], [10.337, 9.468, 10.607], [6.982, 8.707, 7.902], [5.445, 3.518, 6.731], [5.975, 5.067, 14.884], [4.686, 0.755, 11.43], [2.313, 3.588, 6.364], [0.058, 5.784, 8.14], [3.333, 7.876, 9.699], [0.279, 6.988, 15.23], [0.138, 5.9, 6.525], [1.889, 1.726, 8.596], [5.398, 7.839, 13.676], [4.656, 7.613, 8.706], [1.974, 7.394, 8.944], [9.452, 7.692, 14.499], [7.755, 3.689, 10.025], [2.177, 0.62, 5.921], [10.296, 10.442, 9.203], [6.292, 3.661, 12.34], [2.138, 0.568, 12.068], [8.79, 2.731, 12.094], [8.821, 9.131, 5.844], [3.919, 3.954, 6.273], [5.776, 3.847, 8.321], [0.394, 7.495, 6.175], [2.238, 0.575, 7.529], [6.264, 9.827, 5.661], [5.815, 10.13, 11.629], [7.304, 8.705, 6.289], [1.279, 0.455, 13.432], [0.88, 6.284, 9.469], [9.778, 8.04, 12.909], [8.828, 0.596, 9.787], [6.384, 5.863, 10.18], [3.138, 9.47, 10.115], [2.6, 5.923, 11.803], [7.601, 5.665, 6.371], [6.919, 4.729, 9.125], [0.575, 2.419, 15.593], [5.362, 9.235, 12.865], [7.612, 5.646, 7.993], [3.53, 7.066, 11.064], [9.173, 5.46, 5.924], [10.41, 3.876, 15.476], [2.057, 3.175, 7.912], [10.387, 9.056, 6.331], [2.855, 1.596, 9.848], [5.102, 0.3, 6.317], [7.123, 6.542, 11.46], [5.566, 8.991, 8.667], [1.741, 6.611, 12.967], [3.205, 0.419, 10.891], [7.717, 3.89, 11.658], [7.103, 7.134, 5.834], [5.977, 6.767, 12.57], [1.957, 2.213, 5.498], [9.615, 8.073, 11.304], [1.336, 4.87, 6.014], [5.938, 9.403, 10.19], [7.99, 7.898, 11.118], [1.684, 5.326, 10.524], [10.248, 6.928, 10.41], [3.608, 4.762, 12.312], [7.247, 0.278, 12.093], [4.692, 2.937, 19.225], [6.434, 7.848, 14.905], [8.62, 6.917, 20.857], [1.332, 7.134, 23.007], [4.736, 9.532, 20.511], [4.802, 4.349, 20.705], [8.332, 5.768, 24.483], [10.082, 4.469, 24.112], [4.834, 1.885, 23.01], [4.834, 5.766, 24.479], [10.246, 5.653, 20.347], [8.217, 1.548, 20.777], [1.41, 2.927, 19.101], [8.348, 8.013, 19.108], [6.58, 9.718, 24.109], [6.585, 4.472, 24.11], [1.436, 9.67, 19.706], [6.554, 0.15, 20.385], [6.581, 8.245, 22.717], [10.122, 1.933, 18.946], [1.331, 1.883, 23.011], [1.37, 6.831, 20.931], [1.331, 8.574, 24.532], [8.33, 0.516, 24.487], [5.014, 7.842, 19.135], [9.921, 0.47, 20.328], [10.08, 9.72, 24.11], [3.083, 2.995, 22.726], [10.082, 2.995, 22.724], [8.329, 8.575, 24.529], [4.836, 3.325, 24.536], [10.344, 7.092, 18.72], [2.078, 8.311, 16.569], [4.734, 6.849, 20.913], [3.059, 4.182, 18.887], [4.829, 0.516, 24.482], [10.082, 8.245, 22.72], [3.082, 8.246, 22.72], [6.591, 3.646, 19.095], [8.332, 7.133, 23.005], [3.042, 5.565, 20.442], [3.091, 7.009, 18.964], [4.831, 7.134, 23.005], [3.083, 4.469, 24.112], [1.252, 4.278, 20.601], [1.333, 5.764, 24.48], [1.578, 9.58, 14.129], [6.704, 5.157, 20.523], [5.752, 1.1, 18.663], [6.634, 9.193, 18.802], [9.74, 5.488, 16.496], [1.297, 1.524, 20.87], [8.333, 3.326, 24.537], [4.12, 9.302, 17.953], [10.079, 5.716, 22.524], [4.709, 3.122, 17.116], [8.332, 1.883, 23.012], [3.03, 1.6, 18.984], [1.332, 3.323, 24.54], [3.075, 0.467, 22.525], [4.717, 2.435, 14.187], [3.082, 5.718, 22.526], [10.078, 0.467, 22.527], [3.088, 0.244, 20.441], [4.832, 8.574, 24.533], [6.579, 0.468, 22.526], [8.485, 3.266, 18.465], [4.842, 1.603, 20.908], [1.329, 0.515, 24.484], [6.584, 5.718, 22.522], [6.585, 2.996, 22.723], [3.081, 9.721, 24.11], [8.423, 9.572, 20.515], [9.131, 9.1, 15.224], [2.08, 7.74, 14.656], [3.566, 2.669, 15.831], [4.877, 4.186, 13.641], [8.9, 0.937, 11.637], [10.348, 4.461, 18.282], [4.094, 0.72, 16.006], [9.43, 9.717, 18.123], [6.859, 10.122, 16.218], [3.977, 7.451, 14.267], [5.412, 6.83, 17.228], [8.607, 4.371, 20.3], [8.547, 6.366, 14.816], [1.738, 2.551, 16.77], [5.291, 10.497, 17.193], [8.058, 1.598, 17.409], [10.203, 0.539, 12.89], [8.246, 7.114, 17.199], [6.758, 6.396, 16.117], [8.733, 0.031, 16.586], [6.725, 6.682, 19.312], [8.026, 4.59, 16.922], [1.518, 1.838, 14.326], [1.549, 8.148, 18.412], [10.062, 1.182, 15.796], [3.354, 4.327, 14.995]]}, "structure_after_r2SCAN": {"cell_angstrom": [10.5, 10.5, 30.0], "elements": "O O O O O O O O O O Si O O Si O Si O Si Si Si O O Si O Si Si O O O O O O O O O Si Si Si Si O O O O Si Si Si Si O O O O O O Si O Si Si Si O Si Si O O O Si O O O O O O O Hf O O Hf O O O Hf Hf O Hf O Hf Hf Hf Hf O Hf O O Hf O O O Hf Hf Hf O O O O O O O O O O O O Hf Hf O Hf Hf O O O Hf O O Hf O O O O O Hf O O O O O O Hf O O Hf O O O O Hf O O Sn Nb Nb Nb O O O O O O O O O Nb O O O Nb Nb O O O Sn O O", "tags": "000000101001100110010111001110000001011111110011010100101011101010111111111211222211112211212122112222211112221211221211111121212122122122112222111111111111111111111111111", "positions_angstrom": [[5.554, 1.892, 6.437], [6.562, 4.452, 5.928], [10.26, 9.547, 7.874], [0.335, 1.472, 8.993], [4.855, 10.169, 7.801], [3.696, 0.195, 5.46], [8.291, 5.299, 11.882], [0.95, 10.071, 5.547], [10.308, 9.465, 10.613], [6.982, 8.707, 7.902], [5.445, 3.518, 6.731], [6.181, 4.688, 14.645], [4.617, 0.597, 11.493], [2.313, 3.588, 6.364], [0.058, 5.784, 8.14], [3.334, 7.831, 9.665], [0.421, 6.746, 15.148], [0.138, 5.9, 6.525], [1.889, 1.726, 8.596], [5.506, 7.66, 13.69], [4.656, 7.613, 8.706], [2.01, 7.324, 8.88], [9.587, 7.406, 14.394], [7.859, 3.677, 9.895], [2.177, 0.62, 5.921], [10.296, 10.442, 9.203], [6.402, 3.48, 12.13], [1.976, 0.466, 11.843], [8.927, 2.618, 11.949], [8.821, 9.131, 5.844], [3.919, 3.954, 6.273], [5.776, 3.847, 8.321], [0.394, 7.495, 6.175], [2.238, 0.575, 7.529], [6.264, 9.827, 5.661], [5.804, 10.027, 11.669], [7.304, 8.705, 6.289], [1.28, 0.252, 13.282], [0.93, 6.23, 9.437], [9.938, 7.879, 12.85], [8.808, 0.554, 9.738], [6.402, 5.834, 10.183], [3.121, 9.422, 10.016], [2.676, 5.796, 11.721], [7.601, 5.665, 6.371], [6.919, 4.729, 9.125], [0.706, 2.2, 15.422], [5.479, 9.083, 12.909], [7.612, 5.646, 7.993], [3.526, 7.022, 11.028], [9.173, 5.46, 5.924], [10.625, 3.671, 15.289], [2.057, 3.175, 7.912], [10.387, 9.056, 6.331], [2.925, 1.571, 9.793], [5.102, 0.3, 6.317], [7.208, 6.447, 11.453], [5.566, 8.991, 8.667], [1.832, 6.404, 12.927], [3.186, 0.348, 10.815], [7.846, 3.778, 11.532], [7.103, 7.134, 5.834], [6.065, 6.627, 12.554], [1.957, 2.213, 5.498], [9.673, 8.009, 11.281], [1.336, 4.87, 6.014], [5.95, 9.363, 10.197], [8.05, 7.826, 11.135], [1.734, 5.237, 10.446], [10.327, 6.913, 10.366], [3.717, 4.633, 12.143], [7.223, 0.254, 12.075], [4.946, 2.473, 18.899], [6.53, 7.55, 14.918], [9.016, 6.574, 20.541], [1.614, 6.704, 22.669], [4.922, 9.098, 20.047], [4.989, 3.868, 20.422], [8.614, 5.338, 24.144], [10.364, 4.039, 23.773], [5.117, 1.454, 22.672], [5.117, 5.335, 24.141], [10.499, 5.206, 20.048], [8.453, 1.178, 20.369], [1.688, 2.515, 18.809], [8.643, 7.654, 18.861], [6.862, 9.287, 23.771], [6.867, 4.042, 23.772], [1.641, 9.266, 19.482], [6.837, -0.246, 20.029], [6.863, 7.815, 22.379], [10.401, 1.564, 18.647], [1.613, 1.453, 22.673], [1.638, 6.443, 20.542], [1.613, 8.144, 24.194], [8.612, 0.086, 24.148], [5.348, 7.466, 18.737], [10.193, 0.049, 19.972], [10.362, 9.289, 23.772], [3.365, 2.564, 22.387], [10.364, 2.565, 22.385], [8.611, 8.144, 24.191], [5.118, 2.895, 24.198], [10.602, 6.6, 18.314], [2.176, 8.224, 16.438], [5.05, 6.37, 20.533], [3.352, 3.766, 18.51], [5.111, 0.085, 24.144], [10.364, 7.814, 22.382], [3.364, 7.816, 22.382], [6.775, 3.293, 18.748], [8.614, 6.703, 22.666], [3.324, 5.147, 20.081], [3.388, 6.66, 18.616], [5.113, 6.703, 22.667], [3.365, 4.039, 23.774], [1.568, 3.883, 20.3], [1.615, 5.334, 24.142], [1.705, 9.374, 13.898], [6.816, 4.764, 20.2], [5.939, 0.643, 18.373], [6.987, 8.804, 18.524], [9.973, 5.24, 16.438], [1.576, 1.126, 20.547], [8.615, 2.896, 24.198], [4.698, 8.809, 17.259], [10.362, 5.286, 22.186], [4.987, 2.306, 16.731], [8.614, 1.452, 22.673], [3.27, 1.144, 18.636], [1.614, 2.892, 24.201], [3.357, 0.037, 22.187], [4.76, 2.128, 13.79], [3.364, 5.288, 22.187], [10.36, 0.036, 22.188], [3.338, -0.159, 20.144], [5.114, 8.143, 24.195], [6.861, 0.037, 22.187], [8.723, 2.891, 18.299], [5.085, 1.166, 20.585], [1.611, 0.084, 24.146], [6.866, 5.287, 22.184], [6.867, 2.566, 22.384], [3.363, 9.29, 23.772], [8.701, 9.189, 20.294], [9.248, 8.797, 15.14], [2.187, 7.582, 14.559], [3.679, 2.202, 15.48], [4.962, 3.931, 13.432], [8.912, 0.794, 11.607], [10.588, 4.073, 18.089], [4.038, 0.256, 15.434], [9.711, 9.418, 17.935], [7.027, 10.088, 15.792], [4.069, 7.229, 14.194], [5.654, 6.165, 17.067], [8.78, 4.019, 20.059], [8.687, 6.075, 14.564], [1.907, 2.224, 16.556], [5.412, 10.354, 16.682], [8.201, 1.203, 17.363], [10.164, 0.356, 12.916], [8.478, 6.751, 16.961], [6.991, 5.945, 15.895], [8.91, -0.236, 16.422], [7.047, 6.346, 19.084], [8.281, 4.235, 16.729], [1.635, 1.621, 14.149], [1.767, 7.722, 18.246], [10.17, 0.975, 15.628], [3.563, 3.995, 14.854]]}, "run_times": ["melt and quench of 2 cells with the learned potential PET-MAD, 64 runs (171 atoms): 3,361 to 6,929 s each on 4 vCPUs (AMD EPYC, Intel Xeon).", "r²SCAN relaxation, 128 runs (171 atoms): 155 to 892 s each on 16 vCPUs (AMD EPYC, Intel Xeon).", "HSE06 single point, 4 runs (171 atoms): 633 to 824 s each on 16 vCPUs (AMD EPYC, Intel Xeon)."]}